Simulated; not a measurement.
{"material": "amorphous SiO₂/largely crystalline HfO₂ with an oxide layer of 75% Dy and 25% Ta", "family": "dipole layers between amorphous silica and largely crystalline hafnia", "design": {"dopant": "Dy", "codopant": "Ta", "share": 25}, "added_cations_1e14_per_cm2": {"Dy": 5.44, "Ta": 1.81}, "method": "Learned potentials made this structure. NEP89 quenched the two films, and PET-MAD relaxed them, and then, with every mass set to 25 u, melted the middle of the stack at 5000 K, held it at 3200 K for 4.5 ps, cooled it to 1400 K in 9 ps and then to 100 K, and relaxed it. r²SCAN in our DFT code at 500 eV (PAW, Γ point, dipole correction) then relaxed it for up to 12 steps, towards 0.12 eV/Å. Atoms tagged 0 stayed where the potentials put them, and those tagged 2 moved as one body. The undoped stacks' and crystalline oxides' values were calculated beforehand in our DFT code, with the same PAW files. A threshold shift is the vacuum step of a blank, which is the same stack with a layer of HfO₂, less this stack's. The learned potential is poor for open 4f shells, so it melted Y in place of Dy, and only the DFT relaxation tells the two apart. There Dy is trivalent, with its 4f electrons held in the core, so their levels are left out of the gap.", "check_against_measurements": "This method missed its check: for six elements, differences between mean shifts were 0.32 V off, where 0.25 was allowed and predicting no change gives 0.44. That supports a large change's direction, and not its size. The other quantities are unchecked. Measured with Dy alone, in other stacks: about −0.25 V from a 1 nm cap, of which an unknown share reached the interface (Van Elshocht et al., Journal of Vacuum Science and Technology B 27, 209, 2009).", "limits": "There is no silicon channel, gate metal or fixed charge, and the layer was put at the interface by hand. The potentials have no explicit long-range electrostatics. PET-MAD's energies favour large dipoles more than r²SCAN's do, so it probably exaggerates differences between layers. The slab's free faces can set its gap. The melt's height is fixed by an assumed volume for each oxide, which the added thickness mostly repeats.", "note": "This is one small glass. Its step scatters from glass to glass by 0.6 to 1.2 V, depending on the layer, so only the mean of many is a prediction. A state's shares are as our DFT code divides it among the atoms, and another division would give other shares.", "caution": "Some of these results are doubtful; see the notes after them.", "zero_of_the_shifts": "The blank only adds HfO₂ to HfO₂, which should shift nothing, yet its vacuum step lies 0.26 ± 0.05 V from that of the stack with no layer, for an unknown cause. So the zero of these shifts is unsure by about that much, and those from the blank were mostly more negative than the measured ones.", "threshold_shift_of_all_cells_V": {"mean": -0.302, "standard_error": 0.072, "cells": 127, "mean_from_the_stack_with_no_layer": -0.039}, "r2SCAN": {"vacuum_step_hafnia_less_silica_eV": -0.853, "slab_gap_eV": 4.531, "highest_filled_state_shares": {"Si": 0.0, "O": 0.95, "Hf": 0.04, "Ta": 0.0, "Dy": 0.02}, "lowest_empty_state_shares": {"Si": 0.0, "O": 0.39, "Hf": 0.6, "Ta": 0.0, "Dy": 0.0}, "threshold_shift_V": -0.62, "largest_force_left_eV_per_angstrom": 0.073, "dopants": {"Dy": {"effective_coordination_number": 5.43, "oxygen_bond_angstrom": 2.26, "share_of_its_oxygens_on_Si": 0.23, "share_of_its_oxygens_on_Hf": 0.58}, "Ta": {"effective_coordination_number": 4.84, "oxygen_bond_angstrom": 1.939, "share_of_its_oxygens_on_Si": 0.27, "share_of_its_oxygens_on_Hf": 0.36}}, "Si_O_Si_bridges": 45, "oxygens_on_one_Si": 6, "O_O_bonds": 0}, "structure_from_the_learned_potentials": {"cell_angstrom": [10.5, 10.5, 29.0], "elements": "Si Si O O O O O Si O O Si O O O Si O O O Si O O Si Si O O O O Si O O O O Si O Si O Si O Si O O O O O Si O Si Si Si O O Si Si O O O O O O Si O O O O O Si O Si Si O Si O O O O Hf O Hf Hf Hf O O O O O O Hf Hf Hf O O O Hf Hf Hf O O O O O Hf O O O O Hf Hf O O Hf O Hf O O O Hf Hf O O O Hf Hf O O Hf O Hf Hf O Hf O Hf O O O O O O O O O O O O O O Ta O O O O O Dy O Dy O O O Dy O Dy O Ta O Dy Dy", "tags": "0001110101000000110010010001101100011110110111111000000001011011000101102221221221121121121221121121222211112222121212121211112221221111111122221111111111111111111111", "positions_angstrom": [[7.484, 8.54, 6.033], [7.099, 0.85, 6.021], [1.597, 6.34, 5.69], [6.605, 8.848, 11.642], [5.346, 4.874, 11.972], [0.434, 9.998, 11.435], [4.735, 9.194, 8.699], [1.966, 9.385, 11.47], [6.748, 2.186, 5.155], [10.006, 1.994, 11.11], [2.865, 2.581, 6.158], [6.34, 3.605, 7.266], [8.898, 7.745, 6.08], [1.711, 3.65, 5.721], [1.023, 4.974, 6.332], [5.766, 0.5, 6.921], [2.792, 5.3, 12.072], [9.005, 7.152, 14.183], [5.43, 6.338, 5.796], [4.28, 2.982, 5.518], [7.679, 3.712, 11.719], [6.027, 9.98, 8.172], [9.657, 0.68, 7.852], [10.074, 4.512, 9.744], [5.428, 6.012, 7.412], [2.886, 7.628, 7.647], [1.308, 4.886, 7.934], [3.935, 4.242, 11.582], [1.252, 6.428, 10.264], [9.919, 5.189, 6.14], [6.653, 0.119, 9.525], [0.354, 5.918, 12.715], [6.574, 5.019, 8.048], [10.076, 2.051, 8.646], [5.82, 3.424, 5.725], [1.633, 2.864, 9.996], [6.727, 10.356, 11.133], [8.259, 0.343, 11.575], [1.624, 6.408, 11.852], [6.456, 7.503, 5.367], [3.808, 1.406, 9.978], [5.9, 7.385, 14.213], [7.07, 8.876, 7.581], [1.952, 7.962, 12.294], [6.849, 5.014, 11.299], [6.591, 4.981, 9.657], [9.972, 5.829, 14.067], [4.027, 1.228, 11.587], [9.71, 0.369, 10.799], [3.097, 2.569, 7.757], [2.08, 8.963, 5.561], [1.762, 10.338, 6.392], [2.645, 7.499, 6.043], [8.332, 1.097, 7.041], [2.472, 10.2, 7.835], [7.482, 9.965, 5.221], [10.321, 6.966, 8.091], [2.487, 8.911, 10.02], [4.007, 6.961, 5.353], [0.469, 5.739, 9.05], [7.628, 9.56, 14.102], [2.395, 1.121, 5.637], [9.531, 10.304, 9.251], [3.864, 4.028, 9.953], [0.201, 0.15, 6.721], [9.241, 6.435, 6.97], [7.943, 5.784, 7.661], [0.039, 2.951, 9.869], [3.154, 8.936, 8.569], [2.979, 0.042, 12.056], [3.1, 2.73, 9.343], [5.884, 4.93, 5.069], [5.572, 4.137, 21.915], [5.574, 7.638, 21.908], [8.1, 0.644, 22.109], [0.138, 7.49, 19.777], [8.097, 7.642, 22.106], [4.316, 0.637, 23.492], [5.322, 0.761, 19.589], [9.565, 4.14, 23.504], [2.846, 7.634, 22.099], [1.369, 7.573, 18.054], [4.192, 5.884, 19.668], [0.325, 0.65, 21.911], [9.203, 4.28, 18.144], [1.481, 5.894, 20.267], [4.317, 4.135, 23.498], [8.006, 2.461, 18.602], [2.591, 9.438, 18.537], [5.605, 2.389, 23.872], [9.402, 4.317, 14.273], [0.321, 4.137, 21.921], [9.566, 7.64, 23.493], [7.83, 5.816, 18.563], [0.146, 4.25, 19.807], [3.166, 2.383, 23.927], [1.48, 9.294, 20.224], [9.4, 5.895, 20.039], [0.357, 9.392, 23.855], [8.462, 0.535, 18.985], [1.734, 9.388, 22.388], [0.323, 7.636, 21.91], [2.85, 0.64, 22.102], [3.167, 9.385, 23.913], [7.015, 5.769, 16.556], [10.256, 0.528, 19.925], [5.242, 4.058, 19.842], [1.313, 9.679, 16.006], [8.416, 5.895, 23.926], [9.569, 0.641, 23.496], [5.576, 0.647, 21.913], [1.73, 2.387, 22.401], [9.459, 9.119, 19.99], [5.605, 9.388, 23.86], [0.956, 0.498, 18.324], [6.982, 5.89, 22.397], [2.567, 2.378, 18.433], [8.097, 4.141, 22.118], [6.308, 1.443, 17.889], [3.167, 5.89, 23.924], [5.171, 7.77, 19.86], [6.984, 9.392, 22.396], [1.514, 2.537, 20.141], [9.509, 2.506, 20.017], [7.944, 9.146, 18.443], [6.679, 2.394, 20.3], [4.314, 7.635, 23.487], [1.729, 5.885, 22.4], [8.418, 9.391, 23.924], [2.978, 5.869, 18.043], [0.356, 5.892, 23.872], [6.981, 2.391, 22.403], [4.127, 2.332, 20.001], [4.108, 5.786, 16.408], [6.62, 9.435, 20.119], [1.421, 2.238, 16.515], [6.69, 5.74, 20.296], [6.588, 7.482, 18.491], [9.279, 9.847, 16.751], [0.399, 5.952, 15.44], [8.418, 2.39, 23.931], [5.605, 5.889, 23.864], [0.357, 2.387, 23.874], [2.846, 4.136, 22.115], [9.878, 1.178, 14.628], [3.94, 3.853, 18.029], [7.31, 7.922, 13.228], [6.869, 2.566, 14.943], [6.613, 4.065, 18.331], [6.616, 9.414, 16.91], [3.614, 0.658, 18.106], [3.773, 2.718, 12.252], [10.434, 7.976, 16.246], [7.493, 6.36, 11.943], [5.62, 7.479, 16.388], [5.581, 0.787, 11.852], [9.159, 2.009, 16.915], [3.916, 7.885, 18.036], [8.4, 2.604, 13.306], [9.147, 7.439, 18.008], [7.489, 0.542, 15.786], [4.105, 9.504, 19.948], [0.208, 0.702, 16.236], [1.386, 4.407, 18.084], [10.418, 3.886, 16.355], [5.718, 4.067, 16.279]]}, "structure_after_r2SCAN": {"cell_angstrom": [10.5, 10.5, 29.0], "elements": "Si Si O O O O O Si O O Si O O O Si O O O Si O O Si Si O O O O Si O O O O Si O Si O Si O Si O O O O O Si O Si Si Si O O Si Si O O O O O O Si O O O O O Si O Si Si O Si O O O O Hf O Hf Hf Hf O O O O O O Hf Hf Hf O O O Hf Hf Hf O O O O O Hf O O O O Hf Hf O O Hf O Hf O O O Hf Hf O O O Hf Hf O O Hf O Hf Hf O Hf O Hf O O O O O O O O O O O O O O Ta O O O O O Dy O Dy O O O Dy O Dy O Ta O Dy Dy", "tags": "0001110101000000110010010001101100011110110111111000000001011011000101102221221221121121121221121121222211112222121212121211112221221111111122221111111111111111111111", "positions_angstrom": [[7.484, 8.54, 6.033], [7.099, 0.85, 6.021], [1.597, 6.34, 5.69], [6.685, 8.661, 11.337], [5.409, 4.707, 11.988], [0.433, 9.886, 11.413], [4.735, 9.194, 8.699], [1.965, 9.286, 11.478], [6.748, 2.186, 5.155], [10.04, 1.903, 11.097], [2.865, 2.581, 6.158], [6.34, 3.605, 7.266], [8.898, 7.745, 6.08], [1.711, 3.65, 5.721], [1.023, 4.974, 6.332], [5.766, 0.5, 6.921], [2.861, 5.215, 12.066], [8.955, 6.842, 13.969], [5.43, 6.338, 5.796], [4.28, 2.982, 5.518], [7.625, 3.419, 11.445], [6.027, 9.98, 8.172], [9.657, 0.68, 7.852], [10.093, 4.494, 9.759], [5.428, 6.012, 7.412], [2.886, 7.628, 7.647], [1.308, 4.886, 7.934], [3.978, 4.127, 11.58], [1.37, 6.373, 10.194], [9.919, 5.189, 6.14], [6.671, 0.161, 9.479], [0.348, 5.726, 12.497], [6.574, 5.019, 8.048], [10.076, 2.051, 8.646], [5.82, 3.424, 5.725], [1.639, 2.833, 10.0], [6.746, 10.229, 11.042], [8.26, 0.256, 11.508], [1.675, 6.294, 11.788], [6.456, 7.503, 5.367], [3.772, 1.305, 9.968], [5.811, 7.202, 13.81], [7.07, 8.876, 7.581], [1.958, 7.846, 12.276], [6.865, 4.79, 11.204], [6.504, 4.923, 9.62], [9.896, 5.5, 13.783], [4.026, 1.095, 11.568], [9.741, 0.289, 10.774], [3.097, 2.569, 7.757], [2.08, 8.963, 5.561], [1.762, 10.338, 6.392], [2.645, 7.499, 6.043], [8.332, 1.097, 7.041], [2.472, 10.2, 7.835], [7.482, 9.965, 5.221], [10.321, 6.966, 8.091], [2.503, 8.872, 10.021], [4.007, 6.961, 5.353], [0.474, 5.723, 9.044], [7.656, 9.31, 13.773], [2.395, 1.121, 5.637], [9.558, 10.264, 9.22], [3.904, 3.926, 9.959], [0.201, 0.15, 6.721], [9.241, 6.435, 6.97], [7.943, 5.784, 7.661], [0.043, 2.923, 9.886], [3.154, 8.936, 8.569], [2.967, -0.058, 12.084], [3.101, 2.66, 9.347], [5.884, 4.93, 5.069], [5.323, 3.661, 21.447], [5.325, 7.162, 21.44], [7.851, 0.168, 21.641], [-0.093, 7.026, 19.332], [7.848, 7.166, 21.638], [4.067, 0.161, 23.024], [5.094, 0.297, 19.122], [9.316, 3.664, 23.036], [2.597, 7.158, 21.631], [1.174, 7.12, 17.635], [3.965, 5.427, 19.191], [0.076, 0.174, 21.443], [8.998, 3.824, 17.682], [1.24, 5.424, 19.81], [4.068, 3.659, 23.03], [7.799, 2.021, 18.166], [2.369, 8.99, 18.088], [5.356, 1.913, 23.404], [9.294, 4.001, 13.881], [0.072, 3.662, 21.453], [9.317, 7.164, 23.025], [7.612, 5.362, 18.104], [-0.08, 3.786, 19.353], [2.917, 1.907, 23.459], [1.243, 8.832, 19.763], [9.164, 5.429, 19.583], [0.108, 8.916, 23.387], [8.226, 0.079, 18.518], [1.485, 8.912, 21.92], [0.074, 7.16, 21.442], [2.601, 0.164, 21.634], [2.918, 8.909, 23.445], [6.782, 5.344, 16.1], [10.022, 0.07, 19.467], [5.022, 3.603, 19.38], [1.187, 9.246, 15.617], [8.167, 5.419, 23.458], [9.32, 0.165, 23.028], [5.327, 0.172, 21.445], [1.481, 1.912, 21.933], [9.227, 8.661, 19.548], [5.356, 8.912, 23.392], [0.754, 0.06, 17.891], [6.733, 5.414, 21.93], [2.367, 1.925, 18.006], [7.848, 3.665, 21.65], [6.092, 1.005, 17.419], [2.918, 5.414, 23.456], [4.934, 7.312, 19.395], [6.735, 8.916, 21.928], [1.276, 2.063, 19.692], [9.271, 2.045, 19.58], [7.729, 8.68, 18.009], [6.446, 1.925, 19.828], [4.065, 7.159, 23.02], [1.48, 5.409, 21.932], [8.169, 8.915, 23.456], [2.76, 5.416, 17.57], [0.107, 5.416, 23.404], [6.732, 1.915, 21.935], [3.905, 1.876, 19.542], [3.888, 5.346, 15.939], [6.382, 8.975, 19.655], [1.284, 1.788, 16.103], [6.459, 5.26, 19.827], [6.368, 7.02, 18.044], [9.122, 9.43, 16.322], [0.307, 5.52, 15.157], [8.169, 1.914, 23.464], [5.356, 5.413, 23.396], [0.108, 1.911, 23.407], [2.597, 3.66, 21.647], [9.847, 0.882, 14.205], [3.743, 3.406, 17.573], [7.304, 7.682, 12.948], [6.721, 2.192, 14.609], [6.409, 3.615, 17.879], [6.428, 8.966, 16.477], [3.411, 0.201, 17.663], [3.796, 2.592, 12.231], [10.276, 7.562, 15.881], [7.619, 6.103, 11.758], [5.393, 7.048, 15.953], [5.568, 0.58, 11.816], [8.992, 1.557, 16.499], [3.704, 7.433, 17.579], [8.269, 2.252, 13.05], [8.939, 6.988, 17.57], [7.303, 0.174, 15.488], [3.87, 9.045, 19.499], [0.064, 0.264, 15.811], [1.188, 3.929, 17.654], [10.269, 3.414, 15.932], [5.486, 3.63, 15.871]]}, "notes_on_the_results": {"known_limit": "Where our DFT code holds a lanthanide's 4f shell in the core, it uses pslibrary's PAW files with an added f projector. That projector was set by agreement with VASP, so a repeat in VASP isn't wholly independent. "}, "run_times": ["melt and quench of 2 cells with the learned potential PET-MAD, 64 runs (166 atoms): 2,088 to 6,981 s each on 4 vCPUs (AMD EPYC, Intel Xeon).", "r²SCAN relaxation in our DFT code, 127 runs (166 atoms): 126 to 1,321 s each on 16 vCPUs (AMD EPYC, Intel Xeon).", "HSE06 single point in our DFT code, 4 runs (166 atoms): 553 to 970 s each on 16 vCPUs (AMD EPYC, Intel Xeon)."]}